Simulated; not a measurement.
{"formula": "MgAl2SnO6", "space_group": "R3", "property": "orbital make-up of the electronic states", "method": {"name": "r²SCAN, with Löwdin's projections of the states", "program": "our DFT code", "known_error": "In our tests on 61 crystals, our DFT code and VASP agreed within 0.05 eV on a centre and 1 point on a share nine times in ten, but another choice of orbitals often changes a share by 10 to 60% of itself, and typically moves a centre by 0.1 eV, or by 0.3 for an early metal's d and 0.7 for a metal's p."}, "notes": ["Our DFT code projects the states on free atoms' orbitals, made orthogonal by Löwdin's method, and our own script averages over energy, so counts and shares are approximate.", "A shell's centre is the mean energy of the middle 80% of its filled states, over all its element's atoms, and its marks are the means around their 10% and 90% points. Its count includes its share of the bonds, so a formally empty shell has one too.", "What a shell has below the lowest energy that is counted, as in the 2s bands of N, O and F, is left out, so its count can be short.", "Energies are from the valence-band top, and states are counted down to −12 eV, or −17 for Sn 5s. A shell may have gaps between its marks, so its centre is a mean and needn't be a level. Weight in a distant band can pull a mark far out, and the centre too.", "The shares of the highest filled and the lowest empty state are means over any states that are degenerate with them. Those within 0.3 eV can differ, since a flatter band nearby can outweigh that state.", "These states are calculated without spin–orbit coupling, which would split Sn 5p.", "The remaining notes are on the crystal's structure and ground state.", "The gap in r²SCAN is typically 20 to 30% too narrow, by our tests."], "caution": "Some of these results are doubtful; see the notes after them.", "values": {"filled_shells": {"Al 3p": {"electrons_per_atom": 0.7, "centre_eV": -3.54, "lower_mark_eV": -5.3, "upper_mark_eV": -1.6}, "Sn 5s": {"electrons_per_atom": 0.6, "centre_eV": -6.12, "lower_mark_eV": -6.5, "upper_mark_eV": -3.3}, "Sn 5p": {"electrons_per_atom": 0.9, "centre_eV": -3.61, "lower_mark_eV": -5.2, "upper_mark_eV": -1.6}, "O 2p": {"electrons_per_atom": 5.2, "centre_eV": -2.17, "lower_mark_eV": -5.2, "upper_mark_eV": -0.4}}, "shares_within_0.3_eV_of_the_valence_band_top_percent": {"O 2p": 97, "the rest": 2}, "shares_within_0.3_eV_of_the_conduction_band_bottom_percent": {"Sn 5s": 32, "O 2p": 21, "Sn 5p": 5, "Al 3p": 2, "the rest": 40}, "shares_of_the_highest_filled_state_percent": {"O 2p": 98, "the rest": 2}, "shares_of_the_lowest_empty_state_percent": {"Sn 5s": 32, "O 2p": 17, "Sn 5p": 5, "Al 3p": 1, "the rest": 45}}, "structure": {"cell": {"a": 5.011, "c": 13.394}, "sites": [["Mg", "3a", 0, 0, 0], ["Al", "3a", 0, 0, 0.2129], ["Al", "3a", 0, 0, 0.7097], ["Sn", "3a", 0, 0, 0.5016], ["O", "9b", 0.049, 0.3479, 0.7794], ["O", "9b", 0.0532, 0.704, 0.279]], "relaxed_in": "r²SCAN", "starting_structure": "a calculated one from the Alexandria database"}, "ground_state": {"method": "r²SCAN", "program": "our DFT code", "energy_above_hull_meV_per_atom": 69, "magnetic_order": "none"}, "notes_on_the_results": {"notes": ["The rest of the states lies in shells that aren't named, such as most elements' outer s, or in no orbital, as between the atoms. At the conduction-band bottom it is so large that the named shells are a poor description. Most metals' empty p shells aren't projected on, so their neighbours' counts and shares take in part of that weight."]}, "run_times": {"this_property": ["Our DFT code, r²SCAN single point with density of states (10 atoms, 6×6×6 k-mesh, 14×14×14 k-mesh for the density of states): 18 s on 16 vCPUs (AMD EPYC)."]}}